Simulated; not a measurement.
{"formula": "RbCuAuBr6", "space_group": "P1", "property": "magnetic ground state among collinear orders", "method": {"name": "r²SCAN+U+rVV10 (U = 3 eV on Cu)", "program": "dft", "known_error": "It can choose the wrong order, or give one to a crystal that really has none, and on three antiferromagnets of divalent Cu in our tests, r²SCAN with a U made the strongest coupling 1.3 to 1.9 times the measured one. Its competing phases and elements may have used any of our builds. Put on one zero, their energies agreed within 0.13 meV per atom in nine of ten, but about one magnetic run in fifty ended in another state."}, "notes": ["The moments are spins alone, and a site's is that within a sphere whose radius is about 0.4 of its atom's shortest bond.", "A label such as Br1 counts that element's sites, in the structure's order.", "The values with spin–orbit coupling rest on a further run, with no atom moved and the spins started along c. All the others leave it out.", "In our tests on five chlorides and bromides, the gap in r²SCAN with a U was up to 1.5 eV too narrow.", "Where Cu is beyond divalent, the gap and the moments can be false: r²SCAN with a U gave both to LaCuO₃, whose films are paramagnetic metals (Wang et al., arXiv:2504.07369, 2025)."], "caution": "Some of these results are doubtful; see the notes after them.", "values": {"magnetic_order": "ferromagnetic", "kind_of_order_is_decided_in_this_method": false, "net_moment_μB_per_formula_unit": 1.0, "magnetisation_T": 0.041, "site_moments_μB": {"Cu": 0.46, "Br1": 0.11, "Br2": 0.07, "Br4": 0.09, "Br5": 0.08}, "with_spin_orbit": {"sizes_of_spin_moments_μB": {"Cu": 0.45}, "net_spin_moment_μB_per_formula_unit": 0.99}, "without_it_on_the_same_k_points": {"sizes_of_spin_moments_μB": {"Cu": 0.46}, "net_spin_moment_μB_per_formula_unit": 1.0}, "list_of_orders": [{"order": "parallel spins", "energy_meV_per_magnetic_atom": 0}, {"order": "spins opposed in none of the Cu–Cu pairs at 5.91 Å, none at 6.24 Å and all at 8.27 Å", "energy_meV_per_magnetic_atom": 0.3}, {"order": "spins opposed in none of the Cu–Cu pairs at 5.91 Å, all at 6.24 Å and all at 8.27 Å", "energy_meV_per_magnetic_atom": 0.5}, {"order": "spins opposed in all of the Cu–Cu pairs at 5.91 Å, all at 6.24 Å and all at 8.27 Å", "energy_meV_per_magnetic_atom": 0.6}]}, "structure": {"cell": {"a": 5.914, "b": 6.236, "c": 8.275, "alpha": 92.13, "beta": 93.06, "gamma": 111.51}, "sites": [["Rb", "1a", 0, 0, 0], ["Cu", "1a", 0.7675, 0.4513, 0.2463], ["Au", "1a", 0.4308, 0.5237, 0.5668], ["Br", "1a", 0.1794, 0.5965, 0.1866], ["Br", "1a", 0.4293, 0.1924, 0.3863], ["Br", "1a", 0.4595, 0.8498, 0.7489], ["Br", "1a", 0.6073, 0.329, -0.0223], ["Br", "1a", 0.8257, 0.7471, 0.4597], ["Br", "1a", 1.0349, 0.3047, 0.6595]], "relaxed_in": "r²SCAN+U+rVV10 (U = 3 eV on Cu)", "starting_structure": "a calculated one from the Alexandria database"}, "ground_state": {"method": "r²SCAN+U+rVV10", "program": "dft", "energy_above_hull_meV_per_atom": 72}, "notes_on_the_results": {"notes": ["By their coarse meshes of k-points, the list's energies can be several meV off.", "The lowest orders that were compared lie within 1 meV per magnetic atom of each other, so in this method the crystal would order only below about 10 K, if at all, unless other pairs of spins couple more strongly.", "The crystal's relaxation moved far from the starting structure.", "The magnetic order is undecided, since the lowest states are too close to rank with confidence. One of them has opposed spins and no net moment, and the values are for another.", "This is the lowest state found from 13 collinear starts. The list's distances and energies, per Cu, are from rougher runs with fewer k-points, on the structure relaxed from parallel spins. With the full k-points, and relaxed only where that promised a gain, the best other state lies 0.3 meV per Cu higher. The gap depends on the order: in r²SCAN+U+rVV10 and on the same k-points, another state, with opposed spins and no net moment, has a gap that is 0.07 eV wider. The list leaves out further states, from +0.6 up.", "The electrons with a U may settle in several states, and this is the lowest that a search found in this cell."]}}